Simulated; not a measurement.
{"formula": "AgSnTeSe4", "space_group": "Imma", "property": "Mössbauer parameters", "of": {"nucleus": "119Sn"}, "method": {"name": "r²SCAN+rVV10", "program": "dft", "known_error": "In our tests its isomer shifts missed 27 measured ones by 0.12 mm/s on average, and its splittings were typically a quarter off, and too large for tin(II)."}, "notes": ["The parameters are for atoms at rest. Velocities are for the γ ray of 23.87 keV. The splitting has the sign of eQVzz, for the excited level's tabulated quadrupole moment Q of −132 mb (Stone, IAEA, INDC(NDS)-0833, 2021).", "The isomer shift is against CaSnO₃ or SnO₂, from the density at the nucleus by a straight line that is fitted to the measured shifts of 27 sites. How well it ranks similar crystals hasn't been tested.", "Spin–orbit coupling is left out, which can move the gradients at and beside Sn and Te. In our tests it moved some heavy elements' by next to nothing, and Bi's in Bi₂Se₃ by over half."], "structure": {"cell": {"a": 8.097, "b": 8.717, "c": 10.645}, "sites": [["Ag", "4e", 0, 0.25, 0.6463], ["Sn", "4c", 0.25, 0.25, 0.25], ["Te", "4a", 0, 0, 0], ["Se", "8h", 0, 0.0286, 0.2622], ["Se", "8i", 0.2279, 0.25, -0.0119]], "relaxed_in": "r²SCAN+rVV10", "starting_structure": "a calculated one from the Alexandria database"}, "values": {"sites": {"Sn": {"isomer_shift_mm_per_s": 2.36, "quadrupole_splitting_mm_per_s": 0.19, "Vzz_1e21_V_per_m2": -2.1, "asymmetry": 0.72, "Vzz_axis": "towards a neighbouring Se"}}}, "ground_state": {"method": "r²SCAN+rVV10", "program": "dft", "energy_above_hull_meV_per_atom": 89, "magnetic_order": "none"}, "notes_on_the_results": {"notes": ["By Löwdin's projections, Sn's valence shell holds 1.52 s and 1.96 p electrons, of which the p orbital along the axis of Vzz holds 0.67 electrons, and the two across it 0.65 each on average. These counts move charge from anions to cations, so they compare only between sites with like neighbours, and to about 0.03 electron. In our tests an imbalance of under 0.2 electron followed the gradient poorly. In a few test crystals an s electron was worth about +3.6 mm/s of shift, and a p electron −0.4."]}, "run_times": {"this_property": ["r²SCAN+rVV10 single point with electric field gradients, 2 runs (14 atoms): 25 s (288 k-points) and 29 s (8×8×8 k-mesh) on 16 vCPUs (AMD EPYC).", "r²SCAN+rVV10 single point (14 atoms, 288 k-points): 30 s on 16 vCPUs (AMD EPYC).", "Together these used 22 vCPU-minutes."]}}